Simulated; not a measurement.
{"material": "amorphous Hf₅₂Nb₂₀La₁₄Ti₁₄ oxide", "family": "optical oxide films and glasses", "design": {"base": "Hf", "second": "Nb", "second_percent": 20, "third": "La", "third_percent": 14, "fourth": "Ti", "fourth_percent": 14}, "nominal_atomic_percent": {"Hf": 17.16, "La": 4.62, "Nb": 6.6, "O": 67.0, "Ti": 4.62}, "method": "One cell of this glass, which learned potentials quenched from the melt and DFT then relaxed. One cell's values scatter about the glass's. Springs kept the hot anions from pairing. So fast a quench leaves more disorder than a real glass has, and the composition may really crystallise or unmix. VASP then calculated the cells in r²SCAN+rVV10 at one k-point, without spin. A cell counts as relaxed if no force is over 0.15 eV/Å. A learned potential proposes how the ions follow a strain or a field, and directions in which it slides are pinned. That can leave one cell's modulus a fifth too high. The moduli are Voigt's averages, an upper bound. Neighbours are counted within 1.32 times the cation's usual distance to its three nearest anions, and their means are over the cations. The mean bond length averages each kind of bond's median. The formation energy is from the elements' crystals and molecules, whose runs had their own cutoff and k-meshes, with no correction. The electrons' responses are plain r²SCAN's. The spectrum is of independent electrons on a finer mesh, with the empty bands raised by HSE06's shift. Tauc's line is fitted where α is 30,000 to 200,000 per cm, and no gap is given where it ends well below the cells' lowest transitions. The index is at 633 nm, from ε∞ in a finite field, with that spectrum's dispersion.", "check_against_measurements": {"summary": "Against measurements on dense films and bulk glasses of oxides and oxynitrides, this method's mean error, and its root-mean-square error in a change, were: density 1% low and 5% (45 cases); Young's modulus 18% low and 21% (29 cases); index 1% high and 3% (34 cases); dielectric constant κ 3% low and 37% (76 cases); Tauc gap 13% low and 23% (31 cases, and 1 with no value). Over amorphous materials of all sorts, they were 1% high and 2% for 50 bond lengths, and 1% high and 13% for 53 coordination numbers. No formation energy or thermal conductivity was compared.", "properties": {"density": {"bar": "met", "least_change_taken_as_resolved": "12%"}, "Young's modulus": {"bar": "missed, with an error in a change of 21% (23% among films), against a bar of 11% and 64% for predicting no change", "least_change_taken_as_resolved": "26%"}, "refractive index": {"bar": "missed, with an error in a change of 4.1% among films, against a bar of 3.5% and 19% for predicting no change", "least_change_taken_as_resolved": "7%"}, "dielectric constant κ": {"bar": "missed, with an error in a change of 37% (45% among films), against a bar of 15% and 90% for predicting no change", "least_change_taken_as_resolved": "57%"}, "Tauc gap": {"bar": "missed, with an error in a change of 23%, against a bar of 9% and 39% for predicting no change", "least_change_taken_as_resolved": "26%"}, "mean bond length": {"bar": "missed, with an error in a change of 2.7% among films, against a bar of 2% and 22% for predicting no change", "least_change_taken_as_resolved": "4%"}, "mean coordination number": {"bar": "missed, with an error in a change of 13% (15% among films), against a bar of 10% and 69% for predicting no change", "least_change_taken_as_resolved": "17%"}}}, "atoms_in_the_cell": {"Hf": 17, "La": 5, "Nb": 7, "O": 69, "Ti": 5}, "density_g_per_cm3": 7.451, "youngs_modulus_gpa": 152.302, "mean_coordination": 6.529, "mean_bond_length_angstrom": 2.139, "formation_energy_ev_per_atom": -3.526, "static_dielectric_constant": 22.169, "refractive_index": 2.203, "tauc_gap_ev": 4.17, "bulk_modulus_gpa": 137.033, "shear_modulus_gpa": 57.92, "electronic_dielectric_constant": 4.664, "hse06_gap_between_levels_at_gamma_ev": 4.1, "failures": [], "structure_from_the_learned_potential": {"cubic_cell_side_angstrom": 10.877, "positions_angstrom": {"Hf": [[2.263, 1.44, 5.511], [8.793, 4.15, 10.411], [8.046, 9.666, 3.316], [5.454, 5.412, 4.665], [0.027, 7.583, 8.57], [2.372, 8.133, 10.701], [8.667, 4.563, 2.707], [4.913, 10.309, 3.724], [0.62, 0.255, 8.488], [1.595, 4.382, 3.786], [9.885, 7.035, 5.465], [10.233, 3.207, 6.109], [9.447, 10.144, 0.306], [10.828, 10.119, 5.452], [7.094, 1.97, 1.235], [10.563, 7.356, 2.356], [6.816, 1.969, 4.869]], "La": [[8.211, 1.094, 8.242], [1.784, 3.453, 8.723], [3.714, 9.498, 7.077], [6.199, 6.795, 1.353], [10.376, 1.635, 2.846]], "Nb": [[7.937, 5.404, 7.609], [3.93, 2.427, 2.375], [3.938, 0.564, 10.355], [4.629, 6.298, 8.406], [4.976, 3.036, 7.426], [3.13, 7.117, 2.934], [7.66, 8.494, 9.116]], "O": [[2.567, 2.499, 3.827], [4.602, 10.672, 8.853], [2.231, 1.143, 9.332], [7.187, 9.529, 7.508], [9.309, 5.137, 6.176], [6.22, 9.183, 2.606], [3.71, 7.146, 1.15], [9.924, 10.63, 7.221], [9.084, 8.606, 1.76], [8.856, 7.303, 7.441], [6.817, 5.096, 3.364], [5.543, 0.802, 0.434], [10.396, 3.816, 4.013], [7.659, 5.069, 0.964], [3.273, 2.251, 0.616], [10.14, 0.595, 9.897], [1.002, 3.551, 1.907], [3.24, 8.892, 3.528], [10.73, 8.432, 4.086], [4.954, 6.886, 3.353], [5.395, 3.489, 5.391], [8.307, 0.292, 1.678], [6.163, 1.692, 7.056], [7.821, 10.254, 9.892], [2.571, 4.678, 10.662], [1.466, 6.036, 2.515], [9.316, 6.329, 3.599], [2.992, 10.021, 0.326], [9.12, 3.026, 1.282], [0.227, 1.564, 5.255], [0.87, 6.875, 10.404], [6.797, 10.876, 4.542], [10.086, 5.619, 1.307], [5.507, 3.35, 1.25], [9.513, 8.447, 9.846], [6.163, 7.334, 7.963], [10.838, 4.064, 10.178], [0.083, 2.204, 7.785], [8.702, 3.79, 8.226], [5.486, 1.578, 3.171], [9.437, 10.814, 4.166], [6.102, 4.673, 7.802], [3.575, 4.285, 2.46], [5.365, 8.822, 5.428], [3.487, 7.092, 6.833], [3.594, 4.794, 7.604], [7.588, 2.498, 10.238], [1.372, 10.763, 3.977], [1.501, 8.364, 1.779], [7.841, 2.645, 3.273], [3.343, 2.235, 7.037], [0.203, 8.3, 6.625], [1.526, 3.833, 5.944], [1.665, 10.69, 6.681], [5.074, 5.501, 10.136], [3.921, 0.245, 5.307], [0.854, 6.121, 5.097], [4.536, 2.888, 9.347], [8.202, 5.961, 9.397], [8.483, 2.267, 5.935], [1.267, 9.135, 9.082], [6.787, 6.276, 5.866], [0.351, 10.704, 1.443], [6.505, 8.121, 10.434], [3.226, 5.618, 4.584], [0.982, 5.908, 7.821], [3.726, 7.671, 9.298], [8.241, 8.42, 4.979], [3.447, 0.376, 2.494]], "Ti": [[1.907, 10.171, 2.352], [6.842, 8.229, 6.181], [4.28, 3.979, 10.859], [0.859, 4.858, 0.695], [2.144, 5.793, 6.378]]}}, "structure_relaxed_by_dft": {"cubic_cell_side_angstrom": 10.844, "positions_angstrom": {"Hf": [[2.291, 1.483, 5.47], [8.749, 4.163, 10.384], [8.039, 9.65, 3.319], [5.415, 5.404, 4.697], [0.023, 7.56, 8.527], [2.362, 8.115, 10.643], [8.603, 4.546, 2.721], [4.912, 10.255, 3.738], [0.624, 0.254, 8.466], [1.514, 4.367, 3.763], [9.872, 7.02, 5.43], [10.192, 3.203, 6.106], [9.4, 10.102, 0.3], [10.829, 10.101, 5.428], [7.104, 1.96, 1.249], [10.514, 7.331, 2.306], [6.78, 1.947, 4.907]], "La": [[8.204, 1.078, 8.225], [1.796, 3.435, 8.685], [3.664, 9.445, 7.072], [6.209, 6.827, 1.416], [10.331, 1.621, 2.823]], "Nb": [[7.923, 5.418, 7.585], [3.994, 2.361, 2.349], [3.926, 0.58, 10.325], [4.644, 6.246, 8.405], [4.964, 3.007, 7.52], [3.095, 7.084, 2.892], [7.618, 8.457, 9.112]], "O": [[2.707, 2.624, 3.827], [4.582, 10.641, 8.827], [2.218, 1.14, 9.317], [7.186, 9.499, 7.494], [9.273, 5.129, 6.141], [6.212, 9.132, 2.614], [3.701, 7.131, 1.123], [9.911, 10.574, 7.198], [9.012, 8.56, 1.742], [8.885, 7.284, 7.406], [6.777, 5.116, 3.387], [5.499, 0.802, 0.484], [10.332, 3.806, 4.01], [7.599, 5.056, 0.975], [3.243, 2.254, 0.61], [10.103, 0.59, 9.872], [0.978, 3.51, 1.905], [3.213, 8.876, 3.494], [10.703, 8.42, 4.036], [4.9, 6.883, 3.381], [5.408, 3.484, 5.382], [8.299, 0.289, 1.71], [6.152, 1.676, 7.055], [7.762, 10.224, 9.903], [2.489, 4.726, 10.587], [1.43, 5.998, 2.478], [9.308, 6.3, 3.572], [2.964, 9.993, 0.338], [9.072, 3.021, 1.286], [0.257, 1.588, 5.212], [0.829, 6.874, 10.375], [6.794, 10.804, 4.57], [10.012, 5.591, 1.261], [5.531, 3.278, 1.3], [9.488, 8.443, 9.807], [6.182, 7.309, 7.951], [10.785, 4.032, 10.13], [0.072, 2.193, 7.76], [8.685, 3.801, 8.206], [5.517, 1.496, 3.182], [9.418, 10.793, 4.181], [6.097, 4.657, 7.814], [3.607, 4.318, 2.135], [5.326, 8.791, 5.418], [3.539, 7.018, 6.735], [3.608, 4.762, 7.58], [7.572, 2.487, 10.204], [1.39, 10.78, 3.935], [1.498, 8.314, 1.762], [7.8, 2.648, 3.288], [3.341, 2.222, 7.027], [0.261, 8.274, 6.575], [1.507, 3.813, 5.926], [1.672, 10.698, 6.647], [5.023, 5.485, 10.135], [3.92, 0.253, 5.292], [0.869, 6.098, 5.044], [4.498, 2.875, 9.376], [8.2, 6.0, 9.376], [8.471, 2.239, 5.924], [1.278, 9.115, 9.032], [6.778, 6.264, 5.874], [0.335, 10.617, 1.43], [6.437, 8.086, 10.404], [3.203, 5.509, 4.493], [1.005, 5.903, 7.777], [3.693, 7.65, 9.213], [8.225, 8.367, 4.956], [3.449, 0.399, 2.481]], "Ti": [[1.911, 10.131, 2.327], [6.823, 8.223, 6.165], [4.159, 4.068, 0.187], [0.814, 4.826, 0.682], [2.162, 5.762, 6.334]]}}, "run_times": ["melt and quench on the learned potential PET-MAD-S 1.6 (with VASP's single points, to correct its pressure), 6 runs (97 to 103 atoms): 6,191 to 12,297 s each on 4 vCPUs (AMD EPYC).", "r²SCAN+rVV10 relaxation in VASP, 6 runs (97 to 103 atoms): 416 to 2,575 s each on 16 vCPUs (AMD EPYC, Intel Xeon).", "r²SCAN response to a field in VASP, 4 runs (97 to 103 atoms): 1,528 to 6,321 s each on 16 vCPUs (AMD EPYC, Intel Xeon).", "r²SCAN+rVV10 force constants in VASP, 4 runs (97 to 103 atoms): 929 to 1,795 s each on 16 vCPUs (AMD EPYC, Intel Xeon).", "r²SCAN+rVV10 elastic constants in VASP, 6 runs (97 to 103 atoms): 1,405 to 3,349 s each on 16 vCPUs (AMD EPYC, Intel Xeon).", "HSE06 levels in VASP, 4 runs (97 to 103 atoms): 373 to 429 s each on 16 vCPUs (AMD EPYC, Intel Xeon).", "r²SCAN optical spectrum in VASP, 4 runs (97 to 103 atoms): 687 to 1,454 s each on 16 vCPUs (AMD EPYC, Intel Xeon).", "r²SCAN response to a field in VASP (again, by damped steps, as the Born charges had missed their sum rule) (97 atoms): 2,744 s on 16 vCPUs (Intel Xeon)."]}